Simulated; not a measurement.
{"formula": "Cd3BeS4", "space_group": "P-43m", "property": "Pockels effect", "method": {"name": "r²SCAN perturbation theory for χ⁽²⁾, the Raman tensors, the Born charges and the vibrations at Γ, in a clamped cell at 0 K and at low optical frequency", "program": "The DFT code, with our own scripts for combining those by Veithen, Gonze and Ghosez's formula", "known_error": "In our tests on ten bulk crystals with gaps over 1.5 eV in r²SCAN, a main entry was typically 16% from the measured one and 0.6 to 1.3 times it, but three or four times off against films of AlN and GaN, and other entries were rougher."}, "notes": ["r is in Voigt's notation, with x, y and z along a, b and c. Symmetry gives the entries that aren't listed, and all change sign in the inverted crystal.", "Each largest value is over all polarisations of the light and directions of the field. The field's sense, which isn't given, is the one that makes r positive, and its parts' signs follow that.", "A field E changes the refractive index n by −n³rE/2.", "A direction in square brackets is a lattice vector's.", "The remaining notes are on the crystal's structure and ground state.", "The gap in r²SCAN is typically 20 to 30% too narrow, by our tests."], "values": {"largest_r_pm_per_V": 2.67, "largest_n3r_pm_per_V": 33.8, "largest_n3r_over_the_permittivity_along_the_field_pm_per_V": 3.75, "of_the_largest_r": {"light_polarised": "along [111]", "field": "along [111]", "electrons_part_pm_per_V": 1.66, "ions_part_pm_per_V": 1.02, "clamped_permittivity_along_the_field": 9.0, "vibrations_that_give_most": [{"frequency_cm-1": 213, "part_pm_per_V": 0.85, "kinetic_energy": "58% on S and 38% on Cd"}, {"frequency_cm-1": 88, "part_pm_per_V": 0.65, "kinetic_energy": "83% on Cd and 14% on S"}, {"frequency_cm-1": 454, "part_pm_per_V": -0.26, "kinetic_energy": "89% on Be"}]}, "r_pm_per_V": {"r41": -2.31}, "electrons_parts_pm_per_V": {"r41": -1.43}, "ions_parts_pm_per_V": {"r41": -0.88}, "refractive_index": 2.329}, "structure": {"cell": {"a": 5.616}, "sites": [["Cd", "3c", 0, 0.5, 0.5], ["Be", "1a", 0, 0, 0], ["S", "4e", 0.2216, 0.2216, 0.2216]], "relaxed_in": "r²SCAN", "starting_structure": "a calculated one from the Alexandria database"}, "ground_state": {"method": "r²SCAN", "program": "dft", "energy_above_hull_meV_per_atom": 51, "magnetic_order": "none"}, "notes_on_the_results": {"notes": ["The electrons' response keeps r²SCAN's own gap, which is about 2.2 eV on its k-mesh, though a mesh can miss the band edges. The cell is clamped, as above its acoustic resonances, so the part that a piezoelectric strain adds is left out.", "The product n³r is largest for about the same light and field as r.", "The ratio of n³r to the clamped permittivity along the field is largest for about the same light and field as r."]}, "run_times": {"this_property": ["r²SCAN DFPT Raman tensors and χ⁽²⁾ with their ground state (8 atoms, 4×4×4 k-mesh, 6×6×6 k-mesh for the density and further k-points of its own for the field's response): 71 s on 16 vCPUs (Intel Xeon).", "r²SCAN DFPT Γ-point phonons, permittivity and Born charges with their ground state (8 atoms, 5×5×5 k-mesh, further k-points of its own for the field's response): 24 s on 16 vCPUs (AMD EPYC).", "Together these used 25 vCPU-minutes."]}}